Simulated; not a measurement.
{"formula": "Rb2UF6", "space_group": "Cmcm", "property": "magnetic ordering temperature, exchange couplings and magnons", "method": {"name": "r²SCAN+U (U = 1 eV on uranium) fit to collinear orders' energies, with a classical Monte Carlo", "program": "The DFT code and UppASD 6.0.2", "known_error": "Our tests had too few crystals with such spins to give its error."}, "notes": ["These values belong to the calculated collinear order, which may well not be the real one, and another order would have others.", "The couplings are from the energies of collinear orders, with the relaxed crystal held. 15 runs were made, in cells of up to 36 atoms. The k-meshes have 16 to 36 points.", "The Curie–Weiss temperature is much rougher than an ordering temperature, and can have the wrong sign where couplings compete.", "With the same couplings, quantum spins S would have mean-field and Curie–Weiss temperatures (S + 1)/S times as large as these classical ones.", "With a U the couplings and magnons may still be too strong. Classical spins order too low, which can hide that in the temperature.", "The remaining notes are on the crystal's structure and ground state.", "A real form can lie above another if it is made at high pressure or temperature. DFT can also misrank two forms, as r²SCAN puts rutile above anatase, and hcp Co above bcc.", "The ground state's moments on uranium are the spins alone, without the orbital moments that spin–orbit coupling brings. The real moments on uranium, and their order, may be quite different, or they may vanish.", "In our tests on UO₂, CeO₂ and CeF₃, the gap in r²SCAN+U was about 1 to 3 eV too narrow (against the measured gaps in Chen and Kaltsoyannis, J. Phys. Chem. C 126, 11426, 2022; Lukens et al., Chemical Science, 2023; and Itoh et al., Journal of Luminescence, 2009).", "With spin–orbit coupling a gap in r²SCAN+U is usually too narrow, so it needn't be nearer the real one than the gap without.", "r²SCAN+U can choose the wrong magnetic order, or give one to a crystal that really has none."], "caution": "The crystal's structure or ground state is in some doubt; see the notes after the results.", "structure": {"cell": {"a": 6.961, "b": 12.165, "c": 7.52}, "sites": [["Rb", "8f", 0, 0.1564, 0.0009], ["U", "4c", 0, 0.4476, 0.25], ["F", "8f", 0, 0.3984, 0.5437], ["F", "8g", 0.1951, 0.2978, 0.25], ["F", "8g", 0.2013, 0.0072, 0.25]], "relaxed_in": "r²SCAN+U (U = 1 eV on uranium)", "starting_structure": "a measured one from the Crystallography Open Database"}, "values": {"curie_temperature_K": null}, "ground_state": {"method": "r²SCAN+U", "program": "dft", "energy_above_hull_meV_per_atom": 8, "magnetic_order": "ferromagnetic", "kind_of_order_is_decided_in_this_method": false}, "notes_on_the_results": {"notes": ["Because of the f moments of U, none of the figures below is given as a value.", "They are fitted to E = −Σ J e·e over pairs of unit vectors, so a positive J favours parallel spins. There are 6 couplings, out to 8.0 Å, which take in those of longer bonds. Of the couplings, 1 is too small to tell from none, and taken as none. The fit misses the energies by 0.00 meV per spin, where those energies span 0.51 meV per spin. The spins are U 2.0 μB, by the orders' net moments. Spin–orbit coupling is left out, and the functional describes the f moments of U badly, so what follows may be far from the truth.", "The chief couplings in meV, each with the first atom's number of such neighbours: U–U +0.26 (2 at 3.97 Å), 0.00 (2 at 6.96 Å), 0.00 (4 at 7.03 Å), 0.00 (2 at 7.52 Å), 0.00 (4 at 8.01 Å).", "All of one atom's couplings add up to: U +0.52 meV.", "In the model this order is stable against every small turn, so no spiral, canting or other order lies lower.", "In a classical Monte Carlo (UppASD) it orders at 0.17 K, against 2.0 K in mean field. Its couplings of over a twentieth of the strongest join the spins only into chains. The Monte Carlo's figure then rests on what little holds the order together, and on the shape of the sample that was simulated, so it isn't given as a value. Whether and where the real crystal orders would also depend on quantum fluctuations and on the anisotropy, which is left out. The Curie–Weiss temperature is +2.0 K.", "Magnons, by UppASD's linear spin-wave theory without anisotropy: their band is 1.0 meV wide, and the long waves' energy doesn't go as the square of their wavevector, so no stiffness is given for them.", "The remaining notes are on the crystal's structure and ground state.", "The crystal lies 8 meV per atom above another structure of this formula, one built by analogy with a form of K₂UF₆, in space group Immm.", "The magnetic order is undecided, since the lowest states are too close to rank with confidence.", "An order of the f orbitals shifts atoms by up to 0.02 Å, which is averaged out in the structure that is given."]}, "run_times": {"this_property": ["r²SCAN+U single point, 2 runs (18 atoms, 36 k-points, spin-polarised): 59 to 72 s each on 4 vCPUs (Intel Xeon).", "r²SCAN+U single point, 13 runs (36 atoms, spin-polarised): from 45 s to 2.1 min (both of those: 18 k-points) on 16 vCPUs, summing to 17 min.", "UppASD, classical Heisenberg Monte Carlo temperature scan with the model's ground state and spin waves (2 spins and 14 couplings per cell, supercells of some thousands of spins): 30 s on 16 vCPUs (AMD EPYC).", "Together these used 4.9 vCPU-hours."]}}